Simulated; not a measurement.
{"formula": "K3Mg2PdF9", "space_group": "P-3m1", "property": "effective masses", "method": {"name": "r²SCAN without spin–orbit coupling or phonons, as the bare bands' conductivity masses, averaged over each edge's carriers at 300 K", "program": "The DFT code and BoltzTraP2 26.3.1"}, "notes": ["A carrier's mass is the harmonic mean over directions.", "The distance to the next band is the least at one k-point, among the states within 0.1 eV of the edge.", "The masses are averaged over magnetic domains.", "The moments are held in their order, which a real crystal may have lost at 300 K. Another order, even of nearly the same energy, can halve or double a heavy mass.", "Values are capped at 50 mₑ. A heavier mass is only rough, and the interpolation's noise can make it far too light.", "The remaining notes are on the crystal's structure and ground state.", "r²SCAN can choose the wrong magnetic order, or give one to a crystal that really has none."], "caution": "Some of these results are doubtful; see the notes after them.", "values": {"electron_mass_mₑ": 12, "electron_masses_by_direction_mₑ": {"in the ab plane": 8.3, "along c": "over 50"}, "electron_density_of_states_mass_mₑ": 14, "effective_density_of_conduction_states_at_300_K_per_cm3": 1.4e+21, "distance_to_the_next_conduction_band_of_its_spin_eV": 0.01, "hole_mass_mₑ": 7.4, "hole_masses_by_direction_mₑ": {"in the ab plane": 5.1, "along c": "over 50"}, "hole_density_of_states_mass_mₑ": 9.1, "effective_density_of_valence_states_at_300_K_per_cm3": 6.9e+20, "distance_to_the_next_valence_band_of_its_spin_eV": 0.02}, "structure": {"cell": {"a": 5.756, "c": 7.094}, "sites": [["K", "1a", 0, 0, 0], ["K", "2d", "1/3", "2/3", 0.3386], ["Mg", "2d", "1/3", "2/3", 0.8462], ["Pd", "1b", 0, 0, 0.5], ["F", "3e", 0.5, 0, 0], ["F", "6i", 0.1741, 0.8259, 0.68]], "relaxed_in": "r²SCAN", "starting_structure": "a calculated one from the Alexandria database"}, "ground_state": {"method": "r²SCAN", "program": "dft", "energy_above_hull_meV_per_atom": 15, "magnetic_order": "antiferromagnetic"}, "notes_on_the_results": {"notes": ["Electrons: 8.34 mₑ in the ab plane and 480 along c, with a harmonic mean of 12.4. Their density-of-states mass, with all bands and valleys, is 14.3 mₑ. At the edge's own wavevector, the next band of its spin lies 0.11 eV higher. Among the states within 0.1 eV of the edge, that vertical distance falls to about 0.01 eV.", "Holes: 5.08 mₑ in the ab plane and 89 along c, with a harmonic mean of 7.41. Their density-of-states mass, with all bands and valleys, is 9.10 mₑ. At the edge's own wavevector, the next band of its spin lies 0.14 eV lower. Among the states within 0.1 eV of the edge, that vertical distance falls to about 0.02 eV.", "The gap of these bands, 2.42 eV, is well under HSE06's, 4.21, so their edges may be other states than the real ones, or have other shapes.", "The magnetic cell is twice as large as the crystal's primitive cell. That folds the bands, so the next band can be the same one, brought from another wavevector.", "The remaining notes are on the crystal's structure and ground state.", "Without a U, the gap in r²SCAN of a compound with moments on an open d shell can be several times too narrow."], "on_the_method": {"known_error": "We have no test on magnets or on bands as narrow as its electrons' and holes', whose masses depend strongly on the functional, and whose real carriers often hop as small polarons."}}, "run_times": {"this_property": ["r²SCAN single point with band energies, 4 runs (30 atoms, 144 k-points, spin-polarised): from 54 s (bands at 40 k-points) to 3.7 min (bands at 320 k-points) on 16 vCPUs, summing to 8.1 min.", "BoltzTraP2, band interpolation and Boltzmann transport (30 atoms, 14 bands, 274 irreducible k-points): 4 s on 4 vCPUs (AMD EPYC).", "Together these used 2.2 vCPU-hours."]}}